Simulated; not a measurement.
{"formula": "C7H8AuBrN2", "space_group": "P-1", "property": "electric field gradients and quadrupole couplings", "method": {"name": "r²SCAN+rVV10", "program": "dft", "known_error": "These runs use's own PAW data, which differ from the ground state's."}, "notes": ["The gradients are for atoms at rest. Vzz is the tensor's principal value of largest size. A coupling is the size of eQVzz/h, for the isotope's tabulated quadrupole moment Q (Stone, IAEA, INDC(NDS)-0833, 2021). A site's number counts its element's sites in the structure's order.", "Spin–orbit coupling is left out, which can move the gradients at and beside Au. In our tests it moved some heavy elements' by next to nothing, and Bi's in Bi₂Se₃ by over half.", "Our tests had no ²H, and no ¹⁴N in a molecule. Where water or a CH₃, NH₃ or NH₄ group turns, a measured coupling is an average, and can be far smaller.", "The remaining notes are on the crystal's structure and ground state.", "In a crystal of molecules, the gap in r²SCAN+rVV10 was typically 35 to 45% narrower than by G₀W₀ in our tests.", "With spin–orbit coupling a gap in r²SCAN+rVV10 is usually too narrow, so it needn't be nearer the real one than the gap without."], "structure": {"cell": {"a": 7.273, "b": 7.769, "c": 8.986, "alpha": 100.23, "beta": 104.01, "gamma": 115.12}, "sites": [["N", "2i", 0.0138, 0.125, 0.3716], ["N", "2i", 0.1824, 0.0268, 0.2426], ["H", "2i", 0.0888, 0.6672, 0.5742], ["H", "2i", 0.093, 0.1962, 0.9679], ["H", "2i", 0.1603, 0.8549, 0.4781], ["H", "2i", 0.1139, 0.3419, 0.5899], ["H", "2i", 0.282, 0.8769, 0.0947], ["H", "2i", 0.3108, 0.0682, 0.8029], ["H", "2i", 0.307, 0.5466, 0.9112], ["H", "2i", 0.457, 0.9932, 0.2984], ["Au", "2i", 0.4937, 0.325, 0.5657], ["C", "2i", 0.0335, 0.7566, 0.5153], ["C", "2i", 0.0346, 0.0836, 0.853], ["C", "2i", 0.1405, 0.0207, 0.7713], ["C", "2i", 0.2142, 0.1558, 0.3817], ["C", "2i", 0.3569, 0.0134, 0.1978], ["C", "2i", 0.4032, 0.6698, 0.877], ["C", "2i", 0.4883, 0.1878, 0.1579], ["Br", "2i", 0.1673, 0.5107, 0.2036]], "relaxed_in": "r²SCAN+rVV10", "starting_structure": "a measured one from the Crystallography Open Database"}, "values": {"sites": {"N1": {"Vzz_1e21_V_per_m2": -4.69, "asymmetry": 0.07, "isotope": "14N", "quadrupole_coupling_size_MHz": 2.32, "highest_NQR_line_MHz": 1.78}, "N2": {"Vzz_1e21_V_per_m2": -5.48, "asymmetry": 0.2, "isotope": "14N", "quadrupole_coupling_size_MHz": 2.71, "highest_NQR_line_MHz": 2.17}, "H1": {"Vzz_1e21_V_per_m2": 2.61, "asymmetry": 0.07, "isotope": "2H", "quadrupole_coupling_size_MHz": 0.18, "highest_NQR_line_MHz": 0.138}, "H2": {"Vzz_1e21_V_per_m2": 2.69, "asymmetry": 0.1, "isotope": "2H", "quadrupole_coupling_size_MHz": 0.186, "highest_NQR_line_MHz": 0.144}, "H3": {"Vzz_1e21_V_per_m2": 2.64, "asymmetry": 0.06, "isotope": "2H", "quadrupole_coupling_size_MHz": 0.183, "highest_NQR_line_MHz": 0.14}, "H4": {"Vzz_1e21_V_per_m2": 2.64, "asymmetry": 0.08, "isotope": "2H", "quadrupole_coupling_size_MHz": 0.182, "highest_NQR_line_MHz": 0.14}, "H5": {"Vzz_1e21_V_per_m2": 2.5, "asymmetry": 0.09, "isotope": "2H", "quadrupole_coupling_size_MHz": 0.173, "highest_NQR_line_MHz": 0.133}, "H6": {"Vzz_1e21_V_per_m2": 2.91, "asymmetry": 0.11, "isotope": "2H", "quadrupole_coupling_size_MHz": 0.201, "highest_NQR_line_MHz": 0.156}, "H7": {"Vzz_1e21_V_per_m2": 3.03, "asymmetry": 0.01, "isotope": "2H", "quadrupole_coupling_size_MHz": 0.209, "highest_NQR_line_MHz": 0.158}, "H8": {"Vzz_1e21_V_per_m2": 2.49, "asymmetry": 0.09, "isotope": "2H", "quadrupole_coupling_size_MHz": 0.172, "highest_NQR_line_MHz": 0.133}, "Au": {"Vzz_1e21_V_per_m2": -61.3, "asymmetry": 0.13, "Vzz_axis": "towards a neighbouring C", "isotope": "197Au", "quadrupole_coupling_size_MHz": 811, "highest_NQR_line_MHz": 407}, "C1": {"Vzz_1e21_V_per_m2": 3.8, "asymmetry": 0.04}, "C2": {"Vzz_1e21_V_per_m2": -2.8, "asymmetry": 0.23}, "C3": {"Vzz_1e21_V_per_m2": -2.44, "asymmetry": 0.31}, "C4": {"Vzz_1e21_V_per_m2": -2.96, "asymmetry": 0.37}, "C5": {"Vzz_1e21_V_per_m2": 3.22, "asymmetry": 0.62}, "C6": {"Vzz_1e21_V_per_m2": -3.03, "asymmetry": 0.3}, "C7": {"Vzz_1e21_V_per_m2": -2.62, "asymmetry": 0.21}, "Br": {"Vzz_1e21_V_per_m2": 30.9, "asymmetry": 0.05, "isotope": "79Br", "quadrupole_coupling_size_MHz": 230, "highest_NQR_line_MHz": 115}}}, "ground_state": {"method": "r²SCAN+rVV10", "program": "dft", "energy_above_hull_meV_per_atom": 343, "magnetic_order": "none"}, "notes_on_the_results": {"notes": ["By Löwdin's projections in the DFT code, Au's d orbitals hold 9.61 electrons, and dxy + dx²−y² − (dxz + dyz)/2 − dz² is +0.32, with z along the axis of Vzz. These counts move charge from anions to cations, so they compare only between sites with like neighbours, and to about 0.03 electron. A positive imbalance makes Vzz more positive, but uneven p orbitals, which aren't counted, often outweigh it.", "The gradient at Au is less sure than the known error says. Those of linear gold(I) were 11 to 38% too small, and those of square-planar gold(III) up to 1.9 mm/s off, most of all where the measured one is near zero."]}, "run_times": {"this_property": ["r²SCAN+rVV10 single point with electric field gradients (38 atoms, 100 k-points): 74 s on 4 vCPUs (Intel Xeon).", "r²SCAN+rVV10 single point (38 atoms, 100 k-points): 29 s on 16 vCPUs (AMD EPYC).", "Together these used 13 vCPU-minutes."]}}